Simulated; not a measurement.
{"formula": "FrFeVF6", "space_group": "Imma", "property": "band gap", "method": {"name": "HSE06, without phonons or spin–orbit coupling, but for the values that name the coupling", "program": "dft", "known_error": "In our tests on 44 magnetic insulators of 3d metals, HSE06 missed the measured gap, mostly an edge of absorption, by 0.7 eV on average, and was usually too wide."}, "notes": ["Whether the gap is direct is judged in the zone of the magnetic cell, which is twice as large as the crystal's primitive cell and folds its bands.", "HSE06 can hold up moments and open a false gap in a compound that is really a metal, as many with one d electron or a mixed valence are.", "That is with the moments along c, and is only an estimate, since a magnet's band edges may be other states in the two methods.", "The remaining notes are on the crystal's structure and ground state.", "Nearly all the compounds of Fr from which the hull is built are copies of like elements' compounds, so a missing competing phase is likelier than usual.", "r²SCAN+U can choose the wrong magnetic order, or give one to a crystal that really has none."], "structure": {"cell": {"a": 7.337, "b": 7.59, "c": 10.564}, "sites": [["Fr", "4e", 0, 0.25, 0.628], ["Fe", "4c", 0.25, 0.25, 0.25], ["V", "4a", 0, 0, 0], ["F", "4e", 0, 0.25, 0.3245], ["F", "4e", 0, 0.25, 0.9411], ["F", "16j", 0.186, 0.045, 0.123]], "relaxed_in": "r²SCAN+U (U = 2.5 eV on Fe and 1 eV on V)", "starting_structure": "a guess, made by putting other elements into another crystal's structure, with its cell estimated from like compounds, by learned potentials and a fit to DFT's volumes"}, "values": {"band_gap_eV": 2.36, "gap_type": "direct", "least_direct_gap_eV": 2.36, "band_gap_with_spin_orbit_eV": 2.36, "sizes_of_the_largest_moments_within_atomic_spheres_μB": {"Fe": 3.45, "V": 1.53}}, "ground_state": {"method": "r²SCAN+U", "program": "dft", "energy_above_hull_meV_per_atom": 0, "band_gap_eV": 1.37, "band_gap_with_spin_orbit_eV": 1.37, "magnetic_order": "antiferromagnetic"}, "notes_on_the_results": {"notes": ["Spin–orbit coupling doesn't change the gap in r²SCAN+U on this structure, and so is taken not to change HSE06's."]}, "run_times": {"this_property": ["HSE06 single point (36 atoms, 8 k-points, spin-polarised): 78 s on 32 vCPUs (Intel Xeon)."]}}